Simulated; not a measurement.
{"formula": "YZnAsO", "space_group": "R-3m", "property": "orbital make-up of the electronic states", "method": {"name": "r²SCAN, with Löwdin's projections of the states", "program": "our DFT code", "known_error": "In our tests on 61 crystals, our DFT code and VASP agreed within 0.05 eV on a centre and 1 point on a share nine times in ten, but another choice of orbitals often changes a share by 10 to 60% of itself, and typically moves a centre by 0.1 eV, or by 0.3 for an early metal's d and 0.7 for a metal's p."}, "notes": ["Our DFT code projects the states on free atoms' orbitals, made orthogonal by Löwdin's method, and our own script averages over energy, so counts and shares are approximate.", "A shell's centre is the mean energy of the middle 80% of its filled states, over all its element's atoms, and its marks are the means around their 10% and 90% points. Its count includes its share of the bonds, so a formally empty shell has one too.", "What a shell has below the lowest energy that is counted, as in the 2s bands of N, O and F, is left out, so its count can be short.", "In our tests against measurement (in arXiv:1505.05245 and arXiv:2007.11150), r²SCAN put the d states of Zn and Cd 1.6 to 3.2 eV too high.", "Energies are from the valence-band top, and states are counted down to −12 eV, or −17 for Zn 3d and As 4s. A shell may have gaps between its marks, so its centre is a mean and needn't be a level. Weight in a distant band can pull a mark far out, and the centre too.", "The shares of the highest filled and the lowest empty state are means over any states that are degenerate with them. Those within 0.3 eV can differ, since a flatter band nearby can outweigh that state.", "The rest of the states lies in shells that aren't named, such as most elements' outer s, or in no orbital, as between the atoms. At the lowest empty state it is so large that the named shells are a poor description. Most metals' empty p shells aren't projected on, so their neighbours' counts and shares take in part of that weight.", "The d shell of Y is wide enough to take in part of the neighbours' states, so its weight in the filled states can be too high.", "The remaining notes are on the crystal's structure and ground state.", "The gap in r²SCAN is typically 20 to 30% too narrow, by our tests."], "caution": "The crystal's structure or ground state is in some doubt; see the notes after the results.", "values": {"filled_shells": {"Y 4d": {"electrons_per_atom": 1.4, "centre_eV": -4.74, "lower_mark_eV": -7.4, "upper_mark_eV": -2.0}, "Zn 3d": {"electrons_per_atom": 10.0, "centre_eV": -7.69, "lower_mark_eV": -8.0, "upper_mark_eV": -7.2}, "As 4s": {"electrons_per_atom": 1.7, "centre_eV": -11.44, "lower_mark_eV": -12.4, "upper_mark_eV": -6.6}, "As 4p": {"electrons_per_atom": 4.5, "centre_eV": -3.12, "lower_mark_eV": -6.4, "upper_mark_eV": -1.2}, "O 2p": {"electrons_per_atom": 4.9, "centre_eV": -4.75, "lower_mark_eV": -5.7, "upper_mark_eV": -3.5}}, "shares_within_0.3_eV_of_the_valence_band_top_percent": {"As 4p": 83, "Y 4d": 7, "Zn 3d": 4, "O 2p": 3, "the rest": 2}, "shares_within_0.3_eV_of_the_conduction_band_bottom_percent": {"Y 4d": 72, "O 2p": 8, "As 4s": 2, "As 4p": 2, "the rest": 16}, "shares_of_the_highest_filled_state_percent": {"As 4p": 86, "Zn 3d": 4, "Y 4d": 4, "O 2p": 4, "the rest": 2}, "shares_of_the_lowest_empty_state_percent": {"Y 4d": 25, "As 4s": 5, "O 2p": 3, "the rest": 67}}, "structure": {"cell": {"a": 3.949, "c": 30.893}, "sites": [["Y", "6c", 0, 0, 0.1219], ["Zn", "6c", 0, 0, 0.3047], ["As", "6c", 0, 0, 0.3894], ["O", "6c", 0, 0, 0.1939]], "relaxed_in": "r²SCAN", "starting_structure": "a calculated one from the Alexandria database"}, "ground_state": {"method": "r²SCAN", "program": "our DFT code", "energy_above_hull_meV_per_atom": 10, "magnetic_order": "none"}, "notes_on_the_results": {"notes": ["The remaining notes are on the crystal's structure and ground state.", "The crystal lies 10 meV per atom above another structure of this formula, one from the Materials Project in space group P4/nmm."]}, "run_times": {"this_property": ["Our DFT code, r²SCAN single point with density of states (8 atoms, 8×8×8 k-mesh, 16×16×16 k-mesh for the density of states): 20 s on 16 vCPUs (Intel Xeon)."]}}